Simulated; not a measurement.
{"formula": "LaP5O14", "space_group": "Pmna", "property": "electric field gradients and quadrupole couplings", "method": {"name": "r²SCAN", "program": "dft", "known_error": "In our tests on 74 crystals, 83 quadrupole couplings of various elements lay typically 10% from the measured ones, and within 25% four times in five, though small ones can be far off."}, "notes": ["The gradients are for atoms at rest. Vzz is the tensor's principal value of largest size. A coupling is the size of eQVzz/h, for the isotope's tabulated quadrupole moment Q (Stone, IAEA, INDC(NDS)-0833, 2021). A site's number counts its element's sites in the structure's order.", "The remaining notes are on the crystal's structure and ground state.", "The gap in r²SCAN is typically 20 to 30% too narrow, by our tests."], "caution": "Some of these results are doubtful; see the notes after them.", "structure": {"cell": {"a": 13.205, "b": 8.855, "c": 9.172}, "sites": [["La", "4h", 0, 0.2231, 0.1893], ["P", "4e", 0.2066, 0, 0], ["P", "4f", 0.177, 0.5, 0], ["P", "4h", 0, 0.1871, 0.7516], ["P", "8i", 0.1635, 0.2645, 0.5507], ["O", "4h", 0, 0.0349, 0.6848], ["O", "4h", 0, 0.2105, 0.9108], ["O", "8i", 0.0935, 0.2861, 0.687], ["O", "8i", 0.1131, 0.2755, 0.4088], ["O", "8i", 0.1226, 0.4188, 0.1166], ["O", "8i", 0.1533, 0.0862, 0.1143], ["O", "8i", 0.2157, 0.1097, 0.5852], ["O", "8i", 0.2449, 0.3879, 0.5829]], "relaxed_in": "r²SCAN", "starting_structure": "a calculated one from the Materials Project"}, "values": {"sites": {"La": {"Vzz_1e21_V_per_m2": 10.3, "asymmetry": 0.82, "Vzz_axis": "at 57° to its shortest bond (to O)", "isotope": "139La", "quadrupole_coupling_size_MHz": 51.2, "highest_NQR_line_MHz": 10.2}, "P1": {"Vzz_1e21_V_per_m2": -8.95, "asymmetry": 0.48}, "P2": {"Vzz_1e21_V_per_m2": -9.44, "asymmetry": 0.58}, "P3": {"Vzz_1e21_V_per_m2": -9.05, "asymmetry": 0.45}, "P4": {"Vzz_1e21_V_per_m2": -5.17, "asymmetry": 0.2}, "O1": {"Vzz_1e21_V_per_m2": 8.2, "asymmetry": 0.13, "isotope": "17O", "quadrupole_coupling_size_MHz": 5.08, "highest_NQR_line_MHz": 1.52}, "O2": {"Vzz_1e21_V_per_m2": 8.72, "asymmetry": 0.06, "isotope": "17O", "quadrupole_coupling_size_MHz": 5.4, "highest_NQR_line_MHz": 1.62}, "O3": {"Vzz_1e21_V_per_m2": 13.7, "asymmetry": 0.35, "isotope": "17O", "quadrupole_coupling_size_MHz": 8.49, "highest_NQR_line_MHz": 2.49}, "O4": {"Vzz_1e21_V_per_m2": 8.17, "asymmetry": 0.02, "isotope": "17O", "quadrupole_coupling_size_MHz": 5.06, "highest_NQR_line_MHz": 1.52}, "O5": {"Vzz_1e21_V_per_m2": 8.63, "asymmetry": 0.14, "isotope": "17O", "quadrupole_coupling_size_MHz": 5.34, "highest_NQR_line_MHz": 1.6}, "O6": {"Vzz_1e21_V_per_m2": 8.38, "asymmetry": 0.04, "isotope": "17O", "quadrupole_coupling_size_MHz": 5.18, "highest_NQR_line_MHz": 1.55}, "O7": {"Vzz_1e21_V_per_m2": 13.8, "asymmetry": 0.3, "isotope": "17O", "quadrupole_coupling_size_MHz": 8.56, "highest_NQR_line_MHz": 2.52}, "O8": {"Vzz_1e21_V_per_m2": 14.5, "asymmetry": 0.2, "isotope": "17O", "quadrupole_coupling_size_MHz": 8.97, "highest_NQR_line_MHz": 2.67}}}, "ground_state": {"method": "r²SCAN", "program": "dft", "energy_above_hull_meV_per_atom": 0, "magnetic_order": "none"}, "notes_on_the_results": {"notes": ["Where the asymmetry is near 1, Vzz's sign and axis say little."]}, "run_times": {"this_property": ["r²SCAN single point with electric field gradients (80 atoms, 36 k-points): 34 s on 16 vCPUs (AMD EPYC)."]}}